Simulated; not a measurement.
{"formula": "Rb5ClF4", "space_group": "C2/m", "property": "spin–orbit splittings at the band edges", "method": {"name": "r²SCAN with spin–orbit coupling", "program": "dft", "known_error": "In our tests on 11 semiconductors with no atom heavier than tellurium, r²SCAN's split-off energies were typically 5% under the measured ones (in Carrier and Wei, arXiv:cond-mat/0403409), while its gaps are usually too narrow, and its spin splittings have had only one test against measurement (Sakano et al., arXiv:1205.3005)."}, "notes": ["The bands, and so the gap, were made self-consistent with spin–orbit coupling, with no atom moved.", "The crystal has an inversion, which with time reversal keeps every level twofold, so no band's spins are split.", "The remaining notes are on the crystal's structure and ground state.", "The gap of a halide in r²SCAN+rVV10 is typically 25 to 35% too narrow, by our tests."], "values": {"r²SCAN_gap_without_the_coupling_eV": 5.73, "r²SCAN_gap_with_the_coupling_eV": 5.73, "valence_top_at": "Γ", "conduction_bottom_at": "Γ", "valence_spin_splitting_meV": 0, "valence_spin_splitting_coefficient_α_eV_Å": 0, "conduction_spin_splitting_meV": 0, "conduction_spin_splitting_coefficient_α_eV_Å": 0}, "structure": {"cell": {"a": 13.457, "b": 4.077, "c": 10.074, "beta": 119.17}, "sites": [["Rb", "2a", 0, 0, 0], ["Rb", "4i", 0.2076, 0, 0.8233], ["Rb", "4i", 0.3836, 0, 0.6198], ["Cl", "2c", 0, 0, 0.5], ["F", "4i", 0.2033, 0, 0.2848], ["F", "4i", 0.4073, 0, 0.1004]], "relaxed_in": "r²SCAN+rVV10", "starting_structure": "a calculated one from the Alexandria database"}, "ground_state": {"method": "r²SCAN+rVV10", "program": "dft", "energy_above_hull_meV_per_atom": 33, "magnetic_order": "none"}, "notes_on_the_results": {"notes": ["Without the coupling, neither edge is a threefold level that lies clear of the other bands, so no split-off energy is given."]}, "run_times": {"this_property": ["r²SCAN single point, 2 runs (10 atoms): 12 s (48 k-points) and 23 s (144 k-points) on 4 vCPUs (Intel Xeon).", "r²SCAN single point with band energies (10 atoms, 48 k-points, bands at 83 k-points): 15 s on 16 vCPUs (Intel Xeon).", "r²SCAN single point with band energies (10 atoms, 48 k-points, bands at 10 k-points): 7 s on 4 vCPUs (Intel Xeon).", "r²SCAN+SOC single point with band energies (10 atoms, 48 k-points, with a search for the band edges over many further k-points): 11 s on 16 vCPUs (AMD EPYC).", "Together these used 9.7 vCPU-minutes."]}}